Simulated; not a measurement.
{"series": "O on Ge's site in different crystals, at a charge of −1, as a scatterer of heat", "what_changes": "the host, in order of its own conductivity", "about": "These values are gathered from the members' own records, and the series may have further members that aren't given here. A pair of members is compared in the methods that have both. The methods disagree on it if two put it in opposite orders, each by more than any stated margin, and it's otherwise too close to tell if one is within that margin. Signs are counted likewise. A percentage is null where the mean size is within the margin. Agreement between methods doesn't show that they're right.", "quantities": [{"quantity": "the thermal resistivity that 1e20 defects per cm³ add at 300 K, in m K/kW", "methods_and_checks": ["Each value is from VASP's force constants in that method, our T-matrix for one defect, and phono3py's Boltzmann equation, with our own sum over the three lowest branches. HSE06 and PBEsol take part of their force constants from r²SCAN, so the three aren't independent. Scattering by free carriers is left out, and for dopants that give them the measured added resistivity is typically four times r²SCAN's. For other impurities r²SCAN's is typically off by a factor of 1.6, either way. Both missed our pass mark of 1.5. Defects nearly always lower the conductivity, so the tally of signs says little here."], "members": [{"member": "Ge", "note": "It's rough in every method, for a reason that its own record gives. In r²SCAN the guest has moved 1.1 Å off the site of the Ge that it replaces, so it isn't a plain substitution, and is more like an interstitial beside a vacancy.", "r²SCAN": 31.6, "HSE06": 25.8, "PBEsol": 40.9}, {"member": "ordered SiGe", "note": "It's rough in PBEsol, for a reason that its own record gives. In r²SCAN the guest has moved 1.2 Å off the site of the Ge that it replaces, so it isn't a plain substitution, and is more like an interstitial beside a vacancy.", "r²SCAN": 20.5, "HSE06": 19.9, "PBEsol": 26.0}], "agreement": {"all methods": {"on_each_member's_sign": {"agree": 2, "disagree": 0}, "on_each_pair's_order": {"agree": 1, "disagree": 0}}, "HSE06 against r²SCAN": {"on_each_member's_sign": {"agree": 2, "disagree": 0}, "on_each_pair's_order": {"agree": 1, "disagree": 0}, "mean_difference": -3.2, "mean_absolute_difference_as_percent_of_the_mean_size": 12.3, "mean_absolute_difference_in_changes_between_members_as_percent_of_their_mean_size": 46.8}, "PBEsol against r²SCAN": {"on_each_member's_sign": {"agree": 2, "disagree": 0}, "on_each_pair's_order": {"agree": 1, "disagree": 0}, "mean_difference": 7.4, "mean_absolute_difference_as_percent_of_the_mean_size": 28.4, "mean_absolute_difference_in_changes_between_members_as_percent_of_their_mean_size": 34.2}}}, {"quantity": "the fall in the conductivity, as a mean over directions, at 300 K with 1e20 defects per cm³, in per cent", "methods_and_checks": ["Each value is from VASP's force constants in that method, our T-matrix for one defect, and phono3py's Boltzmann equation, with our own sum over the three lowest branches. HSE06 and PBEsol take part of their force constants from r²SCAN, so the three aren't independent. Scattering by free carriers is left out, and for dopants that give them the measured added resistivity is typically four times r²SCAN's. For other impurities r²SCAN's is typically off by a factor of 1.6, either way. Both missed our pass mark of 1.5. Defects nearly always lower the conductivity, so the tally of signs says little here."], "members": [{"member": "Ge", "note": "It's rough in every method, for a reason that its own record gives. In r²SCAN the guest has moved 1.1 Å off the site of the Ge that it replaces, so it isn't a plain substitution, and is more like an interstitial beside a vacancy.", "r²SCAN": 64.7, "HSE06": 62.2, "PBEsol": 66.4}, {"member": "ordered SiGe", "note": "It's rough in PBEsol, for a reason that its own record gives. In r²SCAN the guest has moved 1.2 Å off the site of the Ge that it replaces, so it isn't a plain substitution, and is more like an interstitial beside a vacancy.", "r²SCAN": 72.4, "HSE06": 72.6, "PBEsol": 73.6}], "agreement": {"margin": 1.0, "all methods": {"on_each_member's_sign": {"agree": 2, "disagree": 0}, "on_each_pair's_order": {"agree": 1, "disagree": 0}}, "HSE06 against r²SCAN": {"on_each_member's_sign": {"agree": 2, "disagree": 0}, "on_each_pair's_order": {"agree": 1, "disagree": 0}, "mean_difference": -1.15, "mean_absolute_difference_as_percent_of_the_mean_size": 2.0, "mean_absolute_difference_in_changes_between_members_as_percent_of_their_mean_size": 35.1}, "PBEsol against r²SCAN": {"on_each_member's_sign": {"agree": 2, "disagree": 0}, "on_each_pair's_order": {"agree": 1, "disagree": 0}, "mean_difference": 1.45, "mean_absolute_difference_as_percent_of_the_mean_size": 2.1, "mean_absolute_difference_in_changes_between_members_as_percent_of_their_mean_size": 6.5}}}, {"quantity": "the guest's mean stiffness against being moved alone, as a change in per cent from that of the atom that it replaces", "methods_and_checks": ["Each value is from VASP's force constants in that method, our T-matrix for one defect, and phono3py's Boltzmann equation, with our own sum over the three lowest branches. HSE06 and PBEsol take part of their force constants from r²SCAN, so the three aren't independent. Scattering by free carriers is left out, and for dopants that give them the measured added resistivity is typically four times r²SCAN's. For other impurities r²SCAN's is typically off by a factor of 1.6, either way. Both missed our pass mark of 1.5."], "members": [{"member": "Ge", "note": "It's rough in every method, for a reason that its own record gives. In r²SCAN the guest has moved 1.1 Å off the site of the Ge that it replaces, so it isn't a plain substitution, and is more like an interstitial beside a vacancy.", "r²SCAN": -14.0, "HSE06": -16.0, "PBEsol": -26.0}, {"member": "ordered SiGe", "note": "It's rough in PBEsol, for a reason that its own record gives. In r²SCAN the guest has moved 1.2 Å off the site of the Ge that it replaces, so it isn't a plain substitution, and is more like an interstitial beside a vacancy.", "r²SCAN": 18.0, "HSE06": 17.0, "PBEsol": 14.0}], "agreement": {"margin": 2.0, "all methods": {"on_each_member's_sign": {"agree": 2, "disagree": 0}, "on_each_pair's_order": {"agree": 1, "disagree": 0}}, "HSE06 against r²SCAN": {"on_each_member's_sign": {"agree": 2, "disagree": 0}, "on_each_pair's_order": {"agree": 1, "disagree": 0}, "mean_difference": -1.5, "mean_absolute_difference_as_percent_of_the_mean_size": 9.4, "mean_absolute_difference_in_changes_between_members_as_percent_of_their_mean_size": 3.1}, "PBEsol against r²SCAN": {"on_each_member's_sign": {"agree": 2, "disagree": 0}, "on_each_pair's_order": {"agree": 1, "disagree": 0}, "mean_difference": -8.0, "mean_absolute_difference_as_percent_of_the_mean_size": 50.0, "mean_absolute_difference_in_changes_between_members_as_percent_of_their_mean_size": 25.0}}}]}